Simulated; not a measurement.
{"material": "amorphous SiO₂/largely crystalline HfO₂ with an oxide layer of 75% Nb and 25% Y", "family": "dipole layers between amorphous silica and largely crystalline hafnia", "design": {"dopant": "Y", "codopant": "Nb", "share": 75}, "added_cations_1e14_per_cm2": {"Nb": 5.44, "Y": 1.81}, "method": "Learned potentials made this structure. NEP89 quenched the two films, and PET-MAD relaxed them, and then, with every mass set to 25 u, melted the middle of the stack at 5000 K, held it at 3200 K for 4.5 ps, cooled it to 1400 K in 9 ps and then to 100 K, and relaxed it. r²SCAN at 500 eV (PAW, Γ point, dipole correction) then relaxed it for up to 12 steps, towards 0.12 eV/Å. Atoms tagged 0 stayed where the potentials put them, and those tagged 2 moved as one body. The undoped stacks' and crystalline oxides' values were calculated beforehand in the DFT code, with the same PAW files. A threshold shift is the vacuum step of a blank, which is the same stack with a layer of HfO₂, less this stack's.", "check_against_measurements": "This method missed its check: for six elements, differences between mean shifts were 0.32 V off, where 0.25 was allowed and predicting no change gives 0.44. That supports a large change's direction, and not its size. The other quantities are unchecked. No measured shift was compared for Nb. Measured with Y alone, in other stacks: −0.14 V for 0.1 nm of its oxide, and −0.22 V for 0.7 nm (Zheng et al., IEEE Transactions on Electron Devices, 2022).", "limits": "There is no silicon channel, gate metal or fixed charge, and the layer was put at the interface by hand. The potentials have no explicit long-range electrostatics. PET-MAD's energies favour large dipoles more than r²SCAN's do, so it probably exaggerates differences between layers. The slab's free faces can set its gap. The melt's height is fixed by an assumed volume for each oxide, which the added thickness mostly repeats.", "note": "This is one small glass. Its step scatters from glass to glass by 0.6 to 1.2 V, depending on the layer, so only the mean of many is a prediction. A state's shares are as the DFT code divides it among the atoms, and another division would give other shares.", "zero_of_the_shifts": "The blank only adds HfO₂ to HfO₂, which should shift nothing, yet its vacuum step lies 0.26 ± 0.05 V from that of the stack with no layer, for an unknown cause. So the zero of these shifts is unsure by about that much, and those from the blank were mostly more negative than the measured ones. This layer's mean shift is negative from the blank and positive from the stack with no layer, so the calculation doesn't show which way it moves a threshold.", "threshold_shift_of_all_cells_V": {"mean": -0.268, "standard_error": 0.062, "cells": 126, "mean_from_the_stack_with_no_layer": 0.007}, "r2SCAN": {"vacuum_step_hafnia_less_silica_eV": -1.585, "slab_gap_eV": 3.046, "highest_filled_state_shares": {"O": 0.95, "Si": 0.0, "Hf": 0.04, "Nb": 0.0, "Y": 0.0}, "lowest_empty_state_shares": {"O": 0.34, "Si": 0.0, "Hf": 0.03, "Nb": 0.62, "Y": 0.0}, "threshold_shift_V": 0.246, "largest_force_left_eV_per_angstrom": 0.107, "dopants": {"Nb": {"effective_coordination_number": 4.66, "oxygen_bond_angstrom": 1.911, "share_of_its_oxygens_on_Si": 0.27, "share_of_its_oxygens_on_Hf": 0.62}, "Y": {"effective_coordination_number": 4.98, "oxygen_bond_angstrom": 2.228, "share_of_its_oxygens_on_Si": 0.58, "share_of_its_oxygens_on_Hf": 0.67}}, "Si_O_Si_bridges": 40, "oxygens_on_one_Si": 16, "O_O_bonds": 0}, "structure_from_the_learned_potentials": {"cell_angstrom": [10.5, 10.5, 30.0], "elements": "O Si O O O O Si O O O Si O O O Si O O Si O Si O Si O O O Si O Si Si O Si Si O O O O Si O O O O O Si O O O O O Si Si Si Si O O O O O O O O Si O O Si Si Si O O Si O Si O Hf O O O Hf Hf Hf O O O Hf Hf O O O Hf Hf O O Hf O O O O Hf O O Hf Hf Hf O O O O O O Hf O Hf O O O O O Hf O Hf Hf O Hf O Hf O O O O O O Hf O Hf O O O O O Hf Hf O O O O O O O O O Nb O O Y Nb Nb O O O O O O Nb O O Y O Nb Nb O O", "tags": "10101111011001011011101010001011110111000010000100101010010000010110110022222221112212211212111112211222112221112121212121212121221122121211121111111111111111111111111111", "positions_angstrom": [[7.19, 3.092, 13.662], [9.276, 6.598, 8.966], [1.196, 10.395, 10.473], [2.996, 5.014, 5.249], [7.834, 1.969, 11.395], [9.367, 6.568, 13.1], [2.212, 3.408, 12.55], [2.55, 8.198, 10.839], [1.563, 6.036, 6.98], [8.846, 6.382, 10.492], [10.391, 10.153, 11.518], [9.256, 2.443, 7.534], [2.486, 1.594, 8.973], [4.649, 2.588, 16.11], [8.118, 1.306, 7.423], [0.272, 8.67, 12.102], [5.167, 5.904, 12.664], [5.619, 5.34, 8.52], [3.562, 0.102, 11.556], [2.723, 9.786, 10.441], [0.795, 6.163, 11.485], [3.418, 9.474, 7.503], [3.155, 2.44, 13.438], [8.483, 7.932, 8.448], [5.398, 10.255, 18.24], [4.455, 5.193, 5.952], [5.246, 6.572, 5.59], [1.819, 4.564, 6.316], [6.402, 8.985, 18.161], [4.248, 5.209, 7.61], [4.555, 0.007, 12.815], [1.074, 2.276, 9.734], [5.836, 0.966, 12.656], [1.503, 2.681, 11.245], [0.328, 7.123, 8.912], [9.343, 4.24, 11.807], [9.147, 7.024, 14.606], [3.19, 4.534, 11.817], [0.644, 3.569, 8.821], [4.739, 2.2, 7.666], [10.146, 8.079, 6.538], [4.772, 8.794, 6.927], [9.713, 5.764, 11.734], [6.522, 4.073, 8.001], [7.016, 1.912, 6.389], [3.622, 9.763, 9.106], [6.17, 6.789, 8.048], [8.945, 10.146, 10.666], [5.922, 2.996, 6.91], [5.887, 7.631, 6.674], [8.481, 1.138, 10.137], [8.675, 8.676, 7.022], [9.235, 3.914, 15.202], [8.685, 10.321, 7.071], [9.997, 1.711, 9.877], [0.257, 4.085, 6.213], [2.465, 3.141, 6.838], [2.419, 7.373, 13.199], [2.119, 8.528, 7.356], [7.323, 1.287, 8.837], [10.026, 3.853, 7.667], [3.101, 0.407, 6.77], [5.366, 3.873, 5.65], [4.752, 4.772, 11.515], [0.922, 7.451, 7.419], [6.562, 2.363, 12.344], [5.573, 3.402, 11.644], [9.201, 5.213, 8.067], [1.44, 7.58, 11.857], [5.184, 5.368, 10.073], [3.167, 1.871, 7.518], [7.318, 8.254, 6.184], [9.724, 2.303, 23.221], [8.369, 9.307, 24.682], [3.119, 5.803, 24.692], [8.369, 5.802, 24.683], [9.737, 5.802, 23.215], [7.068, 4.05, 24.321], [9.737, 9.304, 23.213], [0.74, 5.314, 17.892], [1.016, 3.928, 13.527], [1.628, 2.874, 20.186], [1.822, 7.553, 24.322], [7.074, 7.554, 24.313], [7.337, 4.005, 17.031], [8.311, 0.567, 22.731], [5.919, 2.305, 24.75], [7.239, 4.551, 15.146], [8.757, 7.491, 20.184], [3.061, 4.045, 22.741], [10.401, 3.106, 17.683], [1.814, 0.555, 24.329], [6.864, 1.358, 20.658], [1.525, 9.556, 21.071], [7.009, 6.358, 20.521], [3.288, 7.813, 19.634], [5.225, 7.56, 20.322], [0.667, 2.303, 24.751], [5.59, 4.051, 22.937], [0.592, 4.235, 16.013], [0.244, 4.235, 19.572], [4.485, 5.803, 23.219], [0.341, 4.051, 22.938], [5.929, 5.808, 24.741], [1.616, 2.577, 15.707], [8.654, 3.696, 19.403], [3.073, 7.555, 22.737], [5.589, 0.557, 22.937], [4.472, 2.304, 23.228], [9.75, 1.965, 21.093], [2.128, 0.935, 20.927], [9.494, 5.615, 20.966], [5.93, 9.302, 24.743], [6.418, 2.104, 18.105], [5.6, 7.555, 22.925], [8.824, 7.081, 18.25], [7.068, 0.556, 24.32], [8.807, 0.703, 18.711], [4.484, 9.305, 23.221], [1.868, 7.58, 20.88], [3.11, 2.306, 24.71], [0.19, 7.237, 17.613], [8.312, 4.044, 22.733], [7.452, 4.449, 20.751], [0.678, 5.807, 24.746], [9.254, 9.366, 21.062], [3.118, 9.306, 24.693], [8.831, 1.155, 15.967], [0.341, 0.558, 22.938], [3.06, 0.567, 22.742], [3.471, 4.16, 20.296], [4.389, 5.846, 21.145], [1.816, 4.05, 24.328], [8.361, 2.305, 24.701], [10.472, 9.278, 17.104], [0.351, 7.554, 22.928], [4.828, 9.243, 21.19], [8.324, 7.555, 22.728], [5.134, 1.356, 19.55], [8.539, 2.436, 17.638], [0.32, 7.624, 19.623], [0.677, 9.3, 24.744], [4.052, 2.259, 21.152], [3.972, 5.179, 18.286], [10.274, 0.719, 12.695], [5.085, 8.91, 12.765], [9.079, 8.677, 14.718], [7.688, 6.426, 14.997], [2.771, 0.327, 16.513], [4.267, 7.392, 13.436], [5.315, 7.761, 18.11], [5.78, 3.962, 19.787], [9.654, 2.726, 13.209], [3.653, 6.177, 16.677], [3.201, 1.656, 15.328], [7.395, 9.191, 16.912], [1.793, 5.42, 20.43], [3.901, 0.104, 14.257], [4.456, 7.39, 15.234], [5.345, 5.05, 16.098], [7.104, 8.782, 19.615], [9.0, 9.834, 16.205], [3.231, 0.403, 19.47], [2.494, 5.18, 15.765], [3.349, 9.37, 17.937], [3.948, 2.775, 18.64], [8.563, 0.622, 20.579], [5.337, 3.679, 17.602], [10.294, 6.487, 15.654], [2.364, 7.515, 17.136]]}, "structure_after_r2SCAN": {"cell_angstrom": [10.5, 10.5, 30.0], "elements": "O Si O O O O Si O O O Si O O O Si O O Si O Si O Si O O O Si O Si Si O Si Si O O O O Si O O O O O Si O O O O O Si Si Si Si O O O O O O O O Si O O Si Si Si O O Si O Si O Hf O O O Hf Hf Hf O O O Hf Hf O O O Hf Hf O O Hf O O O O Hf O O Hf Hf Hf O O O O O O Hf O Hf O O O O O Hf O Hf Hf O Hf O Hf O O O O O O Hf O Hf O O O O O Hf Hf O O O O O O O O O Nb O O Y Nb Nb O O O O O O Nb O O Y O Nb Nb O O", "tags": "10101111011001011011101010001011110111000010000100101010010000010110110022222221112212211212111112211222112221112121212121212121221122121211121111111111111111111111111111", "positions_angstrom": [[7.192, 2.788, 13.573], [9.276, 6.598, 8.966], [1.191, 10.146, 10.344], [2.996, 5.014, 5.249], [7.902, 1.696, 11.388], [9.505, 6.218, 13.029], [2.299, 3.088, 12.533], [2.576, 7.944, 10.65], [1.563, 6.036, 6.98], [8.877, 6.286, 10.482], [10.414, 9.871, 11.382], [9.256, 2.443, 7.534], [2.486, 1.594, 8.973], [4.713, 2.1, 15.923], [8.118, 1.306, 7.423], [0.31, 8.378, 11.939], [5.229, 5.579, 12.65], [5.619, 5.34, 8.52], [3.511, -0.206, 11.564], [2.704, 9.557, 10.391], [0.871, 5.881, 11.324], [3.418, 9.474, 7.503], [3.231, 2.055, 13.34], [8.483, 7.932, 8.448], [5.561, 9.486, 18.056], [4.455, 5.193, 5.952], [5.246, 6.572, 5.59], [1.819, 4.564, 6.316], [6.565, 8.218, 17.951], [4.248, 5.209, 7.61], [4.62, -0.361, 12.701], [1.067, 2.237, 9.691], [5.83, 0.685, 12.533], [1.456, 2.474, 11.247], [0.328, 7.123, 8.912], [9.422, 3.991, 11.614], [9.354, 6.568, 14.567], [3.266, 4.208, 11.785], [0.644, 3.569, 8.821], [4.739, 2.2, 7.666], [10.146, 8.079, 6.538], [4.772, 8.794, 6.927], [9.786, 5.517, 11.607], [6.522, 4.073, 8.001], [7.016, 1.912, 6.389], [3.622, 9.763, 9.106], [6.17, 6.789, 8.048], [8.989, 9.957, 10.496], [5.922, 2.996, 6.91], [5.887, 7.631, 6.674], [8.531, 0.978, 10.067], [8.675, 8.676, 7.022], [9.335, 3.401, 15.068], [8.685, 10.321, 7.071], [10.031, 1.587, 9.799], [0.257, 4.085, 6.213], [2.465, 3.141, 6.838], [2.508, 7.096, 13.023], [2.119, 8.528, 7.356], [7.323, 1.287, 8.837], [10.026, 3.853, 7.667], [3.101, 0.407, 6.77], [5.366, 3.873, 5.65], [4.811, 4.506, 11.456], [0.922, 7.451, 7.419], [6.572, 2.081, 12.256], [5.663, 3.146, 11.472], [9.201, 5.213, 8.067], [1.504, 7.308, 11.696], [5.172, 5.264, 10.067], [3.167, 1.871, 7.518], [7.318, 8.254, 6.184], [9.893, 1.452, 23.0], [8.538, 8.456, 24.461], [3.288, 4.952, 24.47], [8.538, 4.951, 24.462], [9.906, 4.951, 22.993], [7.237, 3.199, 24.1], [9.906, 8.453, 22.992], [0.95, 4.63, 17.729], [1.112, 3.609, 13.531], [1.76, 2.081, 19.965], [1.991, 6.701, 24.1], [7.243, 6.702, 24.092], [7.451, 3.398, 16.934], [8.48, -0.284, 22.51], [6.088, 1.454, 24.528], [7.4, 4.137, 15.089], [8.901, 6.67, 19.98], [3.23, 3.194, 22.519], [10.491, 2.477, 17.499], [1.983, -0.296, 24.108], [7.018, 0.519, 20.412], [1.709, 8.749, 20.843], [7.153, 5.524, 20.267], [3.444, 7.035, 19.371], [5.372, 6.739, 20.057], [0.836, 1.452, 24.53], [5.759, 3.199, 22.716], [0.73, 3.663, 15.812], [0.391, 3.473, 19.364], [4.654, 4.952, 22.998], [0.51, 3.199, 22.717], [6.098, 4.957, 24.52], [1.584, 1.912, 15.488], [8.785, 2.844, 19.279], [3.242, 6.704, 22.516], [5.758, -0.294, 22.716], [4.642, 1.453, 23.007], [9.924, 1.07, 20.86], [2.287, 0.134, 20.711], [9.632, 4.779, 20.763], [6.099, 8.45, 24.522], [6.525, 1.372, 17.808], [5.769, 6.704, 22.704], [8.997, 6.323, 18.051], [7.236, -0.295, 24.099], [8.927, -0.081, 18.415], [4.653, 8.454, 23.0], [2.077, 6.774, 20.671], [3.279, 1.455, 24.488], [0.392, 6.559, 17.491], [8.48, 3.193, 22.511], [7.58, 3.632, 20.583], [0.846, 4.955, 24.524], [9.403, 8.547, 20.832], [3.287, 8.455, 24.472], [9.035, 0.551, 15.831], [0.51, -0.294, 22.717], [3.229, -0.284, 22.521], [3.602, 3.346, 20.102], [4.54, 5.033, 20.924], [1.985, 3.199, 24.106], [8.53, 1.454, 24.479], [10.733, 8.636, 17.161], [0.52, 6.703, 22.707], [4.974, 8.376, 20.981], [8.493, 6.704, 22.506], [5.291, 0.631, 19.299], [8.638, 1.781, 17.446], [0.464, 6.799, 19.513], [0.846, 8.449, 24.523], [4.202, 1.437, 20.94], [4.164, 4.476, 18.139], [10.31, 0.408, 12.576], [5.197, 8.572, 12.607], [9.403, 8.198, 14.773], [7.896, 6.0, 14.981], [2.933, -0.174, 16.442], [4.347, 7.09, 13.363], [5.49, 6.986, 17.859], [5.928, 3.095, 19.618], [9.734, 2.426, 12.992], [3.844, 5.543, 16.554], [3.241, 1.132, 15.205], [7.582, 8.489, 16.746], [1.947, 4.62, 20.24], [3.96, -0.378, 14.151], [4.518, 6.968, 15.154], [5.525, 4.541, 15.966], [7.257, 7.987, 19.408], [9.236, 9.278, 16.309], [3.415, -0.366, 19.272], [2.724, 4.501, 15.645], [3.492, 8.694, 17.676], [4.07, 2.051, 18.433], [8.71, -0.224, 20.318], [5.48, 3.017, 17.416], [10.512, 5.899, 15.52], [2.502, 6.852, 16.943]]}, "run_times": ["melt and quench of 2 cells with the learned potential PET-MAD, 64 runs (170 atoms): 3,307 to 7,091 s each on 4 vCPUs (AMD EPYC, Intel Xeon).", "r²SCAN relaxation, 127 runs (170 atoms): 112 to 1,051 s each on 16 vCPUs (AMD EPYC, Intel Xeon).", "HSE06 single point, 4 runs (170 atoms): 429 to 949 s each on 16 vCPUs (AMD EPYC, Intel Xeon)."]}